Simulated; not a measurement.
{"formula": "Bi4Ru6O19", "space_group": "P1", "property": "phonon spectrum", "method": {"name": "harmonic phonons by finite displacements in r²SCAN", "program": "Our DFT code for the forces and phonopy 4.13 for the interpolation, with our own scripts for the force constants and sums", "known_error": "In our tests of r²SCAN, 11 of 136 crystals with a measured structure had an imaginary mode, and in 7 crystals whose lowest mode was at 20i to 73i cm⁻¹, VASP's lay within 9 cm⁻¹ of it."}, "notes": ["The force constants are from frozen waves at 8 distinct wavevectors, on a superlattice that is at least 15 Å across.", "The k-mesh stands for a supercell 46 Å across, and not the 48 or more that we aim at in a metal, to keep within our limits on one calculation's memory and time. The softest waves were calculated again with more k-points.", "The zone's boundary is listed only where a wave doubles the cell.", "The dispersion's lines are in the reciprocal axes of the conventional cell, and run from Γ up to the wave that doubles the primitive cell. A point with * is interpolated, which is least sure for the lowest branches, and can make a real mode imaginary. Without the LO–TO splitting, its longitudinal modes may be too low at ζ = 0, and any interpolated point is less sure.", "A negative frequency is an imaginary one.", "Wavevectors q are in the reciprocal axes of the conventional cell.", "The vibrations are calculated without spin–orbit coupling, which can shift them with such heavy atoms.", "The remaining notes are on the crystal's structure and ground state.", "The magnetic orders were compared without spin–orbit coupling, which is strong on Ru, and can change which is lowest.", "r²SCAN can choose the wrong magnetic order, or give one to a crystal that really has none."], "caution": "Some of these results are doubtful; see the notes after them.", "structure": {"cell": {"a": 7.716, "b": 7.771, "c": 7.792, "alpha": 109.41, "beta": 109.27, "gamma": 109.14}, "sites": [["Bi", "1a", 0, 0, 0], ["Bi", "1a", 0.0005, 0.2897, 0.6867], ["Bi", "1a", 0.2981, 0.5948, 0.2796], ["Bi", "1a", 0.6106, 0.3103, 0.0102], ["Ru", "1a", 0.1181, 0.9284, 0.4788], ["Ru", "1a", 0.3461, 0.7977, 0.8414], ["Ru", "1a", 0.4798, 0.4294, 0.6225], ["Ru", "1a", 0.4884, 0.1555, 0.3514], ["Ru", "1a", 0.6239, 0.7993, 0.1186], ["Ru", "1a", 0.8455, 0.6615, 0.4906], ["O", "1a", 0.0349, 0.2995, 0.9879], ["O", "1a", 0.0466, 0.6735, 0.726], ["O", "1a", 0.2573, 0.9186, 0.3099], ["O", "1a", 0.2824, 0.236, 0.6694], ["O", "1a", 0.3026, 0.2896, 0.309], ["O", "1a", 0.3101, 0.561, 0.6169], ["O", "1a", 0.311, 0.6295, 0.9872], ["O", "1a", 0.3486, 0.9335, 0.683], ["O", "1a", 0.3551, 0.0467, 0.0436], ["O", "1a", 0.5961, 0.6017, 0.2374], ["O", "1a", 0.6351, 0.0012, 0.3592], ["O", "1a", 0.645, 0.5848, 0.9229], ["O", "1a", 0.6553, 0.2936, 0.655], ["O", "1a", 0.6623, 0.9734, 0.9835], ["O", "1a", 0.6797, 0.6584, 0.6198], ["O", "1a", 0.7138, 0.3573, 0.3437], ["O", "1a", 0.9274, 0.9627, 0.2717], ["O", "1a", 0.9758, 0.618, 0.3089], ["O", "1a", 0.9781, 0.9736, 0.6535]], "relaxed_in": "r²SCAN", "starting_structure": "a calculated one from the Alexandria database"}, "values": {"has_imaginary_modes": true, "most_imaginary_frequency_cm-1": -11, "most_imaginary_at": "q = (1/2, 1/2, 1/2)", "highest_frequency_cm-1": 745, "optical_frequencies_at_gamma_cm-1": [28, 31, 38, 41, 46, 53, 56, 62, 72, 78, 82, 117, 119, 136, 145, 154, 159, 161, 175, 179, 181, 192, 207, 211, 214, 237, 244, 244, 251, 259, 270, 275, 285, 290, 295, 298, 306, 315, 323, 329, 334, 337, 348, 351, 355, 358, 372, 382, 386, 389, 395, 408, 411, 415, 422, 428, 432, 438, 444, 450, 451, 462, 470, 480, 489, 502, 549, 562, 586, 601, 604, 613, 620, 631, 634, 639, 659, 660, 668, 681, 689, 708, 730, 738], "frequencies_at_zone_boundary_cm-1": {"q = (1/2, 1/2, 1/2)": [-11, 23, 25, 29, 36, 42, 58, 64, 69, 79, 84, 97, 100, 104, 118, 140, 144, 152, 163, 167, 173, 188, 192, 194, 211, 214, 217, 234, 241, 248, 250, 257, 258, 275, 282, 284, 289, 295, 301, 311, 318, 320, 325, 334, 343, 348, 350, 364, 367, 373, 379, 385, 387, 393, 398, 406, 409, 419, 421, 432, 435, 440, 442, 446, 457, 465, 483, 487, 494, 553, 565, 576, 604, 606, 620, 622, 632, 635, 642, 654, 656, 670, 683, 696, 710, 724, 745], "q = (1/2, 1/2, 0)": [-4, 23, 32, 37, 41, 47, 53, 54, 69, 72, 73, 81, 102, 115, 121, 126, 148, 152, 161, 168, 176, 183, 187, 197, 204, 213, 215, 218, 225, 231, 243, 252, 267, 269, 273, 290, 294, 300, 306, 311, 314, 323, 331, 335, 343, 348, 361, 362, 365, 372, 382, 384, 388, 396, 403, 405, 412, 417, 421, 430, 434, 439, 443, 451, 466, 471, 477, 491, 499, 547, 566, 575, 580, 586, 605, 624, 636, 637, 647, 656, 666, 672, 685, 691, 722, 730, 743], "q = (1/2, 0, 0)": [10, 24, 32, 38, 45, 46, 53, 58, 67, 72, 74, 79, 99, 117, 119, 128, 147, 156, 160, 166, 179, 181, 184, 195, 203, 211, 214, 218, 227, 237, 247, 249, 263, 268, 278, 288, 292, 296, 305, 307, 315, 320, 326, 340, 341, 349, 351, 363, 368, 375, 379, 384, 390, 397, 405, 414, 415, 420, 426, 429, 430, 438, 438, 451, 457, 470, 480, 487, 500, 554, 563, 572, 581, 585, 613, 630, 639, 646, 647, 654, 664, 672, 682, 689, 715, 735, 740], "q = (1/2, 0, 1/2)": [17, 27, 34, 36, 41, 50, 53, 56, 69, 71, 72, 82, 102, 115, 122, 126, 148, 151, 158, 166, 174, 184, 187, 198, 203, 211, 214, 219, 222, 233, 246, 249, 263, 274, 277, 288, 294, 302, 305, 309, 319, 322, 331, 334, 338, 351, 358, 364, 372, 376, 379, 385, 390, 395, 404, 410, 412, 416, 421, 425, 435, 445, 446, 450, 455, 470, 487, 491, 494, 556, 565, 571, 574, 590, 605, 622, 638, 642, 648, 654, 666, 671, 684, 695, 716, 732, 741], "q = (0, 0, 1/2)": [18, 26, 34, 35, 43, 50, 55, 60, 64, 67, 74, 80, 96, 102, 121, 126, 147, 148, 155, 167, 176, 186, 189, 192, 201, 214, 216, 218, 228, 231, 248, 253, 260, 265, 275, 292, 294, 298, 304, 312, 313, 317, 319, 337, 348, 356, 359, 364, 366, 374, 379, 385, 386, 391, 400, 404, 411, 414, 414, 428, 436, 444, 446, 455, 464, 469, 479, 483, 508, 551, 562, 575, 583, 586, 608, 623, 635, 638, 651, 663, 666, 670, 682, 692, 721, 731, 741], "q = (0, 1/2, 0)": [18, 28, 36, 39, 42, 45, 49, 56, 65, 68, 73, 86, 93, 108, 117, 128, 145, 148, 157, 172, 180, 187, 192, 195, 204, 208, 212, 218, 228, 236, 247, 252, 262, 266, 268, 290, 297, 300, 302, 306, 314, 319, 324, 336, 343, 348, 355, 365, 367, 370, 376, 382, 388, 390, 398, 407, 411, 415, 423, 424, 435, 439, 448, 452, 461, 468, 480, 489, 506, 558, 566, 571, 573, 590, 612, 620, 636, 640, 652, 661, 665, 666, 682, 693, 720, 733, 741], "q = (0, 1/2, 1/2)": [23, 28, 31, 33, 39, 43, 53, 56, 64, 70, 73, 81, 97, 109, 118, 123, 148, 154, 160, 169, 178, 182, 189, 194, 202, 208, 211, 216, 227, 236, 248, 257, 266, 271, 276, 289, 292, 296, 303, 306, 313, 319, 335, 338, 343, 344, 352, 363, 366, 376, 381, 386, 389, 392, 402, 405, 410, 415, 418, 428, 434, 437, 448, 452, 461, 472, 480, 491, 506, 556, 558, 575, 582, 584, 616, 625, 631, 644, 652, 658, 666, 668, 680, 691, 712, 735, 741]}, "dispersion_cm-1": {"(ζ, 0, 0)": {"ζ = 0": [0, 0, 0, 28, 31, 38, 41, 46, 53, 56, 62, 72, 78, 82, 117, 119, 136, 145, 154, 159, 161, 175, 179, 181, 192, 207, 211, 214, 237, 244, 244, 251, 259, 270, 275, 285, 290, 295, 298, 306, 315, 323, 329, 334, 337, 348, 351, 355, 358, 372, 382, 386, 389, 395, 408, 411, 415, 422, 428, 432, 438, 444, 450, 451, 462, 470, 480, 489, 502, 549, 562, 586, 601, 604, 613, 620, 631, 634, 639, 659, 660, 668, 681, 689, 708, 730, 738], "ζ = 1/24*": [-1, 7, 9, 28, 32, 38, 41, 46, 53, 56, 62, 72, 78, 82, 118, 119, 136, 144, 154, 160, 161, 175, 180, 182, 192, 207, 211, 214, 237, 243, 244, 251, 259, 270, 275, 285, 290, 295, 299, 306, 315, 323, 329, 334, 338, 348, 351, 356, 359, 373, 382, 386, 389, 395, 408, 411, 415, 422, 427, 432, 439, 444, 450, 451, 462, 470, 479, 489, 502, 549, 562, 586, 601, 604, 613, 620, 631, 634, 639, 658, 661, 668, 681, 689, 708, 730, 738], "ζ = 1/4*": [12, 22, 29, 34, 38, 44, 50, 55, 59, 68, 73, 76, 84, 95, 117, 128, 133, 148, 161, 167, 173, 176, 185, 188, 198, 203, 211, 217, 234, 238, 245, 250, 260, 271, 277, 284, 292, 298, 303, 308, 314, 322, 328, 333, 340, 343, 354, 361, 366, 375, 378, 386, 391, 396, 403, 409, 416, 420, 424, 431, 437, 444, 447, 451, 456, 471, 479, 489, 499, 551, 563, 575, 590, 593, 614, 629, 636, 639, 645, 653, 664, 670, 681, 690, 712, 732, 739], "ζ = 1/2": [10, 24, 32, 38, 45, 46, 53, 58, 67, 72, 74, 79, 99, 117, 119, 128, 147, 156, 160, 166, 179, 181, 184, 195, 203, 211, 214, 218, 227, 237, 247, 249, 263, 268, 278, 288, 292, 296, 305, 307, 315, 320, 326, 340, 341, 349, 351, 363, 368, 375, 379, 384, 390, 397, 405, 414, 415, 420, 426, 429, 430, 438, 438, 451, 457, 470, 480, 487, 500, 554, 563, 572, 581, 585, 613, 630, 639, 646, 647, 654, 664, 672, 682, 689, 715, 735, 740]}, "(0, ζ, 0)": {"ζ = 0": [0, 0, 0, 28, 31, 38, 41, 46, 53, 56, 62, 72, 78, 82, 117, 119, 136, 145, 154, 159, 161, 175, 179, 181, 192, 207, 211, 214, 237, 244, 244, 251, 259, 270, 275, 285, 290, 295, 298, 306, 315, 323, 329, 334, 337, 348, 351, 355, 358, 372, 382, 386, 389, 395, 408, 411, 415, 422, 428, 432, 438, 444, 450, 451, 462, 470, 480, 489, 502, 549, 562, 586, 601, 604, 613, 620, 631, 634, 639, 659, 660, 668, 681, 689, 708, 730, 738], "ζ = 1/24*": [-4, 8, 10, 29, 31, 38, 41, 46, 53, 56, 62, 72, 78, 83, 118, 119, 136, 144, 155, 159, 161, 175, 180, 182, 192, 207, 211, 214, 237, 243, 244, 251, 259, 270, 275, 285, 290, 295, 299, 306, 315, 323, 329, 334, 337, 348, 351, 355, 359, 373, 382, 386, 389, 395, 408, 411, 415, 422, 428, 432, 438, 444, 450, 452, 462, 470, 480, 489, 502, 549, 562, 586, 601, 604, 613, 620, 631, 634, 640, 659, 660, 668, 681, 689, 708, 730, 738], "ζ = 1/4*": [15, 24, 31, 35, 41, 44, 49, 54, 58, 63, 74, 77, 81, 99, 116, 119, 132, 150, 159, 169, 171, 177, 186, 192, 194, 203, 213, 219, 235, 238, 246, 250, 259, 271, 276, 284, 291, 298, 303, 307, 310, 318, 329, 334, 339, 347, 354, 358, 365, 374, 381, 382, 385, 393, 404, 410, 413, 418, 426, 432, 436, 438, 448, 453, 463, 467, 481, 488, 503, 552, 563, 578, 588, 598, 611, 621, 633, 637, 647, 661, 662, 667, 682, 690, 714, 732, 739], "ζ = 1/2": [18, 28, 36, 39, 42, 45, 49, 56, 65, 68, 73, 86, 93, 108, 117, 128, 145, 148, 157, 172, 180, 187, 192, 195, 204, 208, 212, 218, 228, 236, 247, 252, 262, 266, 268, 290, 297, 300, 302, 306, 314, 319, 324, 336, 343, 348, 355, 365, 367, 370, 376, 382, 388, 390, 398, 407, 411, 415, 423, 424, 435, 439, 448, 452, 461, 468, 480, 489, 506, 558, 566, 571, 573, 590, 612, 620, 636, 640, 652, 661, 665, 666, 682, 693, 720, 733, 741]}, "(0, 0, ζ)": {"ζ = 0": [0, 0, 0, 28, 31, 38, 41, 46, 53, 56, 62, 72, 78, 82, 117, 119, 136, 145, 154, 159, 161, 175, 179, 181, 192, 207, 211, 214, 237, 244, 244, 251, 259, 270, 275, 285, 290, 295, 298, 306, 315, 323, 329, 334, 337, 348, 351, 355, 358, 372, 382, 386, 389, 395, 408, 411, 415, 422, 428, 432, 438, 444, 450, 451, 462, 470, 480, 489, 502, 549, 562, 586, 601, 604, 613, 620, 631, 634, 639, 659, 660, 668, 681, 689, 708, 730, 738], "ζ = 1/4*": [16, 23, 31, 36, 41, 43, 48, 55, 58, 66, 68, 76, 84, 97, 114, 121, 130, 156, 160, 164, 170, 175, 186, 189, 197, 202, 214, 219, 237, 238, 242, 251, 257, 270, 278, 287, 291, 296, 301, 311, 315, 317, 324, 335, 346, 351, 356, 358, 362, 375, 380, 385, 388, 395, 401, 406, 412, 417, 427, 432, 437, 443, 448, 454, 463, 470, 478, 487, 504, 550, 562, 581, 590, 595, 607, 623, 634, 637, 647, 659, 664, 668, 681, 691, 714, 731, 740], "ζ = 1/2": [18, 26, 34, 35, 43, 50, 55, 60, 64, 67, 74, 80, 96, 102, 121, 126, 147, 148, 155, 167, 176, 186, 189, 192, 201, 214, 216, 218, 228, 231, 248, 253, 260, 265, 275, 292, 294, 298, 304, 312, 313, 317, 319, 337, 348, 356, 359, 364, 366, 374, 379, 385, 386, 391, 400, 404, 411, 414, 414, 428, 436, 444, 446, 455, 464, 469, 479, 483, 508, 551, 562, 575, 583, 586, 608, 623, 635, 638, 651, 663, 666, 670, 682, 692, 721, 731, 741]}}, "density_of_states": {"bin_width_cm-1": 40, "percent_of_modes": [5, 8, 4, 4, 7, 7, 6, 8, 6, 8, 8, 6, 3, 1, 4, 4, 5, 3, 2], "percent_imaginary": "<0.1"}, "mean_frequency_cm-1": null, "zero_point_energy_meV_per_atom": null, "vibrational_entropy_J_per_K_mol_atoms": null, "isochoric_heat_capacity_J_per_K_mol_atoms": null}, "ground_state": {"method": "r²SCAN", "program": "our DFT code", "energy_above_hull_meV_per_atom": 77, "magnetic_order": "antiferromagnetic"}, "notes_on_the_results": {"notes": ["With so small a gap the electrons are smeared by 0.15 eV, as a metal's are, which can put some of them across it.", "The band gap in r²SCAN is too small for Born charges, so the LO–TO splitting is left out near Γ, and the top of each band of modes may be too low. So may the highest frequency, and any gap between the bands may be too wide or not be real.", "There are imaginary modes at 2 of the 8 wavevectors that were calculated. The lowest calculated mode is 11i cm⁻¹ at q = (1/2, 1/2, 1/2). It has 91% of its kinetic energy on Bi. Bi moves furthest. So the crystal would probably distort at 0 K, unless zero-point motion prevents it. Heat can make such a structure stable, which harmonic phonons can't show.", "The sums over the modes don't count as values, since they need every mode to be real. With every imaginary mode taken as a real one of the same size, the sums over the zone give a mean frequency of 342 cm⁻¹, a zero-point energy of 63.6 meV per atom, and at 298 K an entropy of 22.5 and a heat capacity of 19.3 J/(K·mol of atoms). The lowest gap in the spectrum runs from 508 to 547 cm⁻¹.", "The forces are those of its calculated antiferromagnetic order at 0 K.", "The remaining notes are on the crystal's structure and ground state.", "The crystal's relaxation began in space group I23 with 29 atoms in the primitive cell, and didn't keep that symmetry.", "Against the structure on which the magnetic orders were first compared, the lowest one's relaxation strains the crystal by up to 1.4% and shifts atoms by up to 0.60 Å.", "The ground state's band edges weren't searched for again with spin–orbit coupling, so its gap with that may be too wide.", "Without a U, the gap in r²SCAN of a compound with moments on an open d shell can be several times too narrow."]}, "run_times": {"this_property": ["Our DFT code, r²SCAN single point, 426 runs (spin-polarised): from 4.1 min (58 atoms, 108 k-points) to 62 min (116 atoms, 54 k-points) on 16 vCPUs, summing to 82 h.", "Our DFT code, r²SCAN single point, 881 runs (spin-polarised): from 6.0 min (116 atoms, 54 k-points) to 61 min (116 atoms, 96 k-points) on 32 vCPUs, summing to 356 h.", "phonopy, phonon spectrum and thermal properties from given force constants (29 atoms): 5 s on 4 vCPUs (AMD EPYC).", "phonopy, phonon density of states from given force constants (29 atoms): 3 s on 4 vCPUs (AMD EPYC).", "phonopy, phonon dispersion from given force constants (29 atoms): 1 s on 4 vCPUs (AMD EPYC).", "Together these used 12714 vCPU-hours."]}}